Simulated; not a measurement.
{"formula": "Ag4AlF7", "space_group": "C2/m", "property": "effective masses", "method": {"name": "r²SCAN without spin–orbit coupling or phonons, as the bare bands' conductivity masses, averaged over each edge's carriers at 300 K", "program": "The DFT code and BoltzTraP2 26.3.1"}, "notes": ["A carrier's mass is the harmonic mean over directions.", "The distance to the next band is the least at one k-point, among the states within 0.1 eV of the edge.", "Values are capped at 50 mₑ. A heavier mass is only rough, and the interpolation's noise can make it far too light.", "Coordinates of k are in the reciprocal axes of the conventional cell.", "The remaining notes are on the crystal's structure and ground state.", "r²SCAN puts Cu's and Ag's filled d levels too high, so such a compound's gap is typically 1 to 2 eV too narrow, and can close."], "caution": "Some of these results are doubtful; see the notes after them.", "structure": {"cell": {"a": 16.901, "b": 3.755, "c": 5.454, "beta": 104.97}, "sites": [["Ag", "4i", 0.3061, 0, 0.817], ["Ag", "4i", 0.4108, 0, 0.4538], ["Al", "2a", 0, 0, 0], ["F", "2b", 0, 0.5, 0], ["F", "4i", 0.0581, 0, 0.7716], ["F", "4i", 0.0933, 0, 0.2485], ["F", "4i", 0.274, 0, 0.2447]], "relaxed_in": "r²SCAN", "starting_structure": "a calculated one from the Alexandria database"}, "values": {"electron_mass_mₑ": 0.53, "electron_masses_by_direction_mₑ": {"along b": 0.46, "at 13° from [10−1]": 0.56, "at 29° from the normal to the ab plane": 0.58}, "electron_density_of_states_mass_mₑ": 0.53, "effective_density_of_conduction_states_at_300_K_per_cm3": 9.5e+18, "conduction_bottom_at": "Γ", "distance_to_the_next_conduction_band_eV": 2.27, "hole_mass_mₑ": 5.1, "hole_masses_by_direction_mₑ": {"along b": 1.7, "at 7° from a": "over 50", "at 7° from the normal to the ab plane": "over 50"}, "hole_density_of_states_mass_mₑ": 15, "effective_density_of_valence_states_at_300_K_per_cm3": 1.4e+21, "valence_top_at": "Γ", "distance_to_the_next_valence_band_eV": 0.0}, "ground_state": {"method": "r²SCAN", "program": "dft", "energy_above_hull_meV_per_atom": 47, "magnetic_order": "none"}, "notes_on_the_results": {"notes": ["Holes, whose edge lies at Γ: 1.73 mₑ along b, 150 at 7° from a and 520 at 7° from the normal to the ab plane, with a harmonic mean of 5.11. Their density-of-states mass, with all bands and valleys, is 14.6 mₑ. At the edge's own wavevector, the next band lies 0.05 eV lower. Among the states within 0.1 eV of the edge, that vertical distance falls to zero.", "With spin–orbit coupling the valence top is at a point near k = (0.17, 0, 0.29), so the holes' masses may differ from these.", "The gap of these bands, 1.10 eV, is well under HSE06's with spin–orbit coupling, 2.46, so their edges may be other states than the real ones, or have other shapes."], "on_the_method": {"known_error": "We have no test on bands as narrow as its holes', whose masses depend strongly on the functional, and whose real carriers often hop as small polarons."}}, "run_times": {"this_property": ["r²SCAN single point with band energies, 2 runs (12 atoms, 64 k-points): 8 s (bands at 1 k-point) and 17 s (bands at 95 k-points) on 4 vCPUs (AMD EPYC).", "r²SCAN single point with band energies, 4 runs (12 atoms, 64 k-points): from 11 s (bands at 200 k-points) to 15 s (bands at 320 k-points) on 16 vCPUs (AMD EPYC), summing to 49 s.", "BoltzTraP2, band interpolation and Boltzmann transport (12 atoms, 5 bands, 548 irreducible k-points): 9 s on 4 vCPUs (AMD EPYC).", "Together these used 15 vCPU-minutes."]}}